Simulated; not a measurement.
{"formula": "Cr2GaC", "space_group": "P6_3/mmc", "property": "the elastic constants, and the bulk, shear and Young's moduli, in a hybrid", "method": {"name": "small strains in a hybrid, starting from the crystal as relaxed in r²SCAN0", "program": "dft", "run_in": "r²SCAN0", "in_general": "The crystal is strained slightly along each independent direction, in the hybrid that relaxed it and its own magnetic order. Each cell's atoms are relaxed on a coarse k-mesh, and r²SCAN's change of stress on a fine one corrects for that, except in a magnetic or correlated insulator, or where a strain nearly closes r²SCAN's gap. The moduli are Hill's means at 0 K. The DFT code relaxes the crystal and each strained cell's atoms, and gives the stresses. Our own scripts combine them and fit the constants.", "caveats": ["Those differ slightly, which adds to the error of any difference between the runs, and can by itself fail a check."]}, "caution": "Some of these results are doubtful; see the notes after them.", "values": {"bulk_modulus_in_GPa": 145, "shear_modulus_in_GPa": 103, "Young's_modulus_in_GPa": 250}, "structure": {"cell": {"a": 2.986, "c": 13.023}, "sites": [["Cr", "4f", "1/3", "2/3", 0.583], ["Ga", "2c", "1/3", "2/3", 0.25], ["C", "2a", 0, 0, 0]], "relaxed_in": "r²SCAN0", "starting_structure": "a calculated one from the Materials Project"}, "notes_on_the_results": {"notes": ["The DFT code strained the relaxed crystal in r²SCAN0. Its largest moment is 2.51 μB. Its stresses are corrected for a coarse k-mesh by runs of r²SCAN. r²SCAN has next to no gap there, so a second coarse mesh checks that correction. With unscreened exchange a metal's shear constants may be further off. HSE06 is poor for d metals. In a magnetic alloy or element, r²SCAN0 has several states of the d orbitals, and one of lower symmetry may lie below this one. In our tests in HSE06 one did in four of eight such metals, by 0.04 to 0.21 eV per atom.", "Elastic constants in GPa (atoms relaxed under strains of about 2%, x along a and y in the plane of a and b): C₁₁ = 301, C₁₂ = 92.1, C₁₃ = 61.9, C₃₃ = 279, C₄₄ = 95.9.", "A polycrystal, by Hill's mean: bulk modulus 145 GPa, shear modulus 103 GPa, Young's modulus 250 GPa, Poisson's ratio 0.21.", "With 300 k-points on the coarse mesh in place of 162, the bulk and shear moduli are 146 and 99.7 GPa, and single strains' stiffnesses move by up to 9%.", "Held at r²SCAN0's lattice and not its own, and with its atoms relaxed, r²SCAN gives a bulk modulus of 109 GPa and a shear modulus of 78.8 GPa."], "on_the_method": {"caveats": ["The DFT code strained the relaxed crystal in r²SCAN0. Its largest moment is 2.51 μB. Its stresses are corrected for a coarse k-mesh by runs of r²SCAN.", "With 300 k-points on the coarse mesh in place of 162, the bulk and shear moduli are 146 and 99.7 GPa, and single strains' stiffnesses move by up to 9%.", "r²SCAN has next to no gap there, so a second coarse mesh checks that correction. With unscreened exchange a metal's shear constants may be further off. HSE06 is poor for d metals. In a magnetic alloy or element, r²SCAN0 has several states of the d orbitals, and one of lower symmetry may lie below this one. In our tests in HSE06 one did in four of eight such metals, by 0.04 to 0.21 eV per atom."]}}, "run_times": {"this_calculation": ["r²SCAN relaxation in a fixed cell for the elastic constants, 5 runs (8 atoms, 3,174 k-points, spin-polarised): from 69 s (3 steps) to 17 min (4 steps) on 16 vCPUs, summing to 31 min.", "r²SCAN0 relaxation in a fixed cell for the elastic constants, 5 runs (8 atoms, 162 k-points, spin-polarised): from 2.3 min (3 steps) to 9.4 min (4 steps) on 16 vCPUs, summing to 26 min.", "r²SCAN single point for the elastic constants, 9 runs (8 atoms, spin-polarised): from 9 s to 31 s (both of those: 300 k-points) on 4 vCPUs, summing to 2.8 min.", "r²SCAN single point for the elastic constants, 5 runs (8 atoms, 3,174 k-points, spin-polarised): 32 s to 2.1 min each on 16 vCPUs (AMD EPYC), summing to 5.8 min.", "r²SCAN0 single point for the elastic constants, 4 runs (8 atoms, 300 k-points, spin-polarised): 91 s to 4.7 min each on 16 vCPUs (AMD EPYC), summing to 12 min.", "Together these used 20 vCPU-hours."]}}